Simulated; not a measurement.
{"material": "amorphous Si₆₈Mg₃₂ oxynitride with 48% N", "family": "silicate glasses and oxynitrides", "design": {"base": "Si", "second": "Mg", "second_percent": 32, "third": null, "third_percent": 0, "fourth": null, "fourth_percent": 0, "nitrogen": 48}, "nominal_atomic_percent": {"Mg": 13.59, "N": 27.62, "O": 29.92, "Si": 28.88}, "method": "One cell of this glass, which learned potentials quenched from the melt and DFT then relaxed. One cell's values scatter about the glass's. Springs kept the hot anions from pairing. So fast a quench leaves more disorder than a real glass has, and the composition may really crystallise or unmix. VASP then calculated the cells in r²SCAN+rVV10 at one k-point, without spin. A cell counts as relaxed if no force is over 0.15 eV/Å. A learned potential proposes how the ions follow a strain or a field, and directions in which it slides are pinned. That can leave one cell's modulus a fifth too high. The moduli are Voigt's averages, an upper bound. Neighbours are counted within 1.32 times the cation's usual distance to its three nearest anions, and their means are over the cations. The mean bond length averages each kind of bond's median. The formation energy is from the elements' crystals and molecules, whose runs had their own cutoff and k-meshes, with no correction. The electrons' responses are plain r²SCAN's. The spectrum is of independent electrons on a finer mesh, with the empty bands raised by HSE06's shift. Tauc's line is fitted where α is 30,000 to 200,000 per cm, and no gap is given where it ends well below the cells' lowest transitions. The index is at 633 nm, from ε∞ in a finite field, with that spectrum's dispersion.", "check_against_measurements": {"summary": "Against measurements on dense films and bulk glasses of oxides and oxynitrides, this method's mean error, and its root-mean-square error in a change, were: density 1% low and 5% (45 cases); Young's modulus 18% low and 21% (29 cases); index 1% high and 3% (34 cases); dielectric constant κ 3% low and 37% (76 cases); Tauc gap 13% low and 23% (31 cases, and 1 with no value). Over amorphous materials of all sorts, they were 1% high and 2% for 50 bond lengths, and 1% high and 13% for 53 coordination numbers. No formation energy or thermal conductivity was compared.", "properties": {"density": {"bar": "met", "least_change_taken_as_resolved": "12%"}, "Young's modulus": {"bar": "missed, with an error in a change of 21% (23% among films), against a bar of 11% and 64% for predicting no change", "least_change_taken_as_resolved": "26%"}, "refractive index": {"bar": "missed, with an error in a change of 4.1% among films, against a bar of 3.5% and 19% for predicting no change", "least_change_taken_as_resolved": "7%"}, "dielectric constant κ": {"bar": "missed, with an error in a change of 37% (45% among films), against a bar of 15% and 90% for predicting no change", "least_change_taken_as_resolved": "45%"}, "Tauc gap": {"bar": "missed, with an error in a change of 23%, against a bar of 9% and 39% for predicting no change", "least_change_taken_as_resolved": "26%"}, "mean bond length": {"bar": "missed, with an error in a change of 2.7% among films, against a bar of 2% and 22% for predicting no change", "least_change_taken_as_resolved": "4%"}, "mean coordination number": {"bar": "missed, with an error in a change of 13% (15% among films), against a bar of 10% and 69% for predicting no change", "least_change_taken_as_resolved": "17%"}}}, "atoms_in_the_cell": {"Mg": 14, "N": 28, "O": 30, "Si": 29}, "density_g_per_cm3": 2.872, "youngs_modulus_gpa": 158.145, "mean_coordination": 4.302, "mean_bond_length_angstrom": 1.842, "formation_energy_ev_per_atom": -2.049, "static_dielectric_constant": 8.283, "refractive_index": 1.793, "tauc_gap_ev": 4.981, "bulk_modulus_gpa": 104.657, "shear_modulus_gpa": 63.352, "electronic_dielectric_constant": 3.147, "hse06_gap_between_levels_at_gamma_ev": 4.087, "failures": [], "structure_from_the_learned_potential": {"cubic_cell_side_angstrom": 10.554, "positions_angstrom": {"Mg": [[2.499, 8.219, 9.157], [5.868, 7.304, 0.344], [2.462, 0.682, 5.689], [3.761, 3.503, 4.266], [0.658, 5.14, 4.796], [10.193, 10.372, 2.762], [4.444, 1.691, 0.078], [7.629, 3.9, 5.179], [4.837, 1.333, 7.526], [1.539, 1.567, 0.706], [10.377, 4.91, 0.144], [0.622, 8.458, 4.914], [8.447, 4.315, 8.06], [9.409, 6.711, 2.805]], "N": [[4.472, 2.892, 2.091], [3.379, 0.411, 1.418], [7.769, 7.88, 4.85], [7.867, 5.01, 3.307], [4.219, 8.67, 10.321], [3.187, 8.175, 2.39], [0.784, 6.218, 1.98], [2.724, 2.13, 9.648], [1.536, 3.917, 0.72], [1.838, 3.983, 3.59], [1.633, 8.721, 0.518], [8.719, 2.473, 6.253], [0.509, 1.912, 7.835], [5.149, 8.792, 4.585], [6.812, 9.207, 0.086], [7.61, 7.296, 1.876], [7.214, 0.022, 5.37], [0.092, 0.468, 10.267], [10.043, 5.278, 8.804], [5.557, 0.69, 3.272], [9.175, 0.058, 7.688], [4.241, 4.322, 10.277], [2.09, 4.237, 8.385], [8.004, 10.072, 2.62], [5.757, 6.555, 6.424], [5.416, 6.535, 3.715], [6.993, 3.949, 9.639], [3.484, 7.277, 7.7]], "O": [[9.963, 3.564, 3.581], [9.707, 9.833, 4.633], [0.314, 4.07, 6.38], [0.417, 8.787, 8.809], [8.842, 3.592, 1.079], [3.408, 5.405, 2.066], [9.505, 8.769, 0.718], [5.168, 4.239, 7.717], [10.097, 6.704, 4.669], [1.109, 9.633, 6.438], [5.794, 8.772, 8.149], [8.85, 2.23, 9.416], [6.991, 1.651, 0.885], [4.451, 0.332, 5.905], [0.712, 1.867, 5.107], [5.639, 3.912, 5.167], [3.052, 2.087, 6.91], [0.575, 8.656, 2.978], [3.521, 5.124, 5.845], [5.858, 5.393, 1.392], [9.578, 7.996, 6.797], [2.808, 7.361, 4.864], [6.689, 1.528, 7.523], [8.326, 5.505, 6.311], [5.08, 0.504, 9.301], [3.074, 1.569, 3.97], [1.273, 6.228, 6.653], [7.811, 2.266, 3.197], [0.614, 1.482, 2.487], [5.721, 6.337, 9.132]], "Si": [[4.052, 1.332, 2.693], [6.135, 7.459, 5.009], [4.527, 4.402, 1.415], [2.101, 2.486, 8.126], [3.294, 9.312, 1.039], [10.316, 9.348, 7.351], [5.547, 9.564, 9.617], [5.162, 7.318, 7.862], [8.582, 3.627, 2.711], [0.185, 9.373, 10.363], [2.615, 3.824, 9.963], [10.375, 2.488, 6.373], [0.715, 5.019, 7.764], [0.823, 2.607, 3.617], [1.509, 7.784, 1.988], [2.842, 6.563, 6.351], [4.075, 7.726, 3.749], [8.159, 9.556, 4.399], [1.854, 4.857, 2.103], [5.107, 4.945, 6.263], [6.708, 6.07, 2.653], [5.562, 4.659, 9.243], [8.887, 6.923, 5.785], [5.551, 10.447, 4.853], [9.934, 1.121, 8.888], [7.913, 0.984, 6.711], [7.799, 2.801, 10.513], [7.036, 1.011, 2.455], [7.903, 8.863, 1.252]]}}, "structure_relaxed_by_dft": {"cubic_cell_side_angstrom": 10.543, "positions_angstrom": {"Mg": [[2.492, 8.208, 9.145], [5.885, 7.304, 0.348], [2.463, 0.682, 5.686], [3.762, 3.489, 4.292], [0.647, 5.127, 4.78], [10.177, 10.366, 2.784], [4.439, 1.697, 0.078], [7.621, 3.884, 5.173], [4.827, 1.368, 7.513], [1.543, 1.561, 0.699], [10.351, 4.866, 0.135], [0.633, 8.433, 4.912], [8.427, 4.293, 8.054], [9.41, 6.712, 2.783]], "N": [[4.471, 2.894, 2.091], [3.379, 0.42, 1.406], [7.756, 7.868, 4.852], [7.866, 4.998, 3.303], [4.218, 8.666, 10.298], [3.188, 8.178, 2.385], [0.788, 6.212, 1.986], [2.724, 2.13, 9.618], [1.533, 3.901, 0.727], [1.858, 3.974, 3.588], [1.631, 8.714, 0.517], [8.71, 2.458, 6.234], [0.508, 1.913, 7.819], [5.139, 8.783, 4.575], [6.806, 9.213, 0.09], [7.606, 7.288, 1.87], [7.199, 0.016, 5.376], [0.1, 0.468, 10.252], [10.009, 5.276, 8.796], [5.549, 0.692, 3.278], [9.162, 0.052, 7.687], [4.23, 4.329, 10.274], [2.072, 4.255, 8.383], [7.997, 10.056, 2.627], [5.75, 6.542, 6.425], [5.41, 6.517, 3.714], [6.985, 3.948, 9.641], [3.482, 7.28, 7.688]], "O": [[9.981, 3.566, 3.566], [9.699, 9.815, 4.651], [0.302, 4.073, 6.374], [0.418, 8.774, 8.798], [8.843, 3.573, 1.077], [3.4, 5.413, 2.058], [9.497, 8.754, 0.718], [5.15, 4.231, 7.724], [10.08, 6.694, 4.649], [1.117, 9.617, 6.434], [5.803, 8.767, 8.137], [8.848, 2.232, 9.404], [6.992, 1.643, 0.891], [4.442, 0.342, 5.91], [0.719, 1.862, 5.1], [5.634, 3.89, 5.179], [3.045, 2.129, 6.873], [0.58, 8.658, 2.979], [3.513, 5.118, 5.844], [5.854, 5.402, 1.386], [9.572, 7.974, 6.791], [2.792, 7.347, 4.849], [6.683, 1.545, 7.524], [8.316, 5.485, 6.3], [5.068, 0.516, 9.282], [3.05, 1.559, 3.956], [1.261, 6.233, 6.634], [7.824, 2.255, 3.2], [0.62, 1.471, 2.48], [5.712, 6.336, 9.135]], "Si": [[4.05, 1.334, 2.685], [6.122, 7.449, 5.01], [4.524, 4.406, 1.419], [2.096, 2.505, 8.101], [3.296, 9.307, 1.03], [10.3, 9.333, 7.341], [5.548, 9.566, 9.6], [5.161, 7.315, 7.858], [8.588, 3.62, 2.711], [0.184, 9.362, 10.352], [2.608, 3.819, 9.952], [10.362, 2.486, 6.36], [0.698, 5.033, 7.754], [0.851, 2.594, 3.61], [1.511, 7.779, 1.988], [2.833, 6.562, 6.344], [4.071, 7.711, 3.74], [8.148, 9.541, 4.408], [1.853, 4.849, 2.104], [5.1, 4.937, 6.268], [6.71, 6.063, 2.654], [5.554, 4.659, 9.246], [8.874, 6.907, 5.775], [5.539, 10.433, 4.855], [9.931, 1.119, 8.874], [7.9, 0.982, 6.709], [7.789, 2.79, 10.501], [7.032, 1.003, 2.465], [7.895, 8.857, 1.252]]}}, "run_times": ["melt and quench on the learned potential PET-MAD-S 1.6 (with VASP's single points, to correct its pressure), 6 runs (101 to 102 atoms): 9,285 to 9,705 s each on 4 vCPUs (AMD EPYC).", "r²SCAN+rVV10 relaxation in VASP, 6 runs (101 to 102 atoms): 231 to 382 s each on 16 vCPUs (AMD EPYC).", "r²SCAN response to a field in VASP, 4 runs (101 to 102 atoms): 354 to 808 s each on 16 vCPUs (AMD EPYC, Intel Xeon).", "r²SCAN+rVV10 force constants in VASP, 4 runs (101 to 102 atoms): 341 to 593 s each on 16 vCPUs (AMD EPYC, Intel Xeon).", "r²SCAN+rVV10 elastic constants in VASP, 6 runs (101 to 102 atoms): 621 to 1,168 s each on 16 vCPUs (AMD EPYC, Intel Xeon).", "HSE06 levels in VASP, 4 runs (101 to 102 atoms): 128 to 556 s each on 16 vCPUs (AMD EPYC).", "r²SCAN optical spectrum in VASP, 4 runs (101 to 102 atoms): 387 to 975 s each on 16 vCPUs (AMD EPYC)."]}